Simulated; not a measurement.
{"formula": "SrCa4O5", "space_group": "C2/m", "property": "point defect", "of": {"defect": "Li on Ca's site", "site": ["Ca", "4i", 0.399, 0, 0.5952]}, "method": {"name": "HSE06 supercell at one k-point, with the atoms held where r²SCAN left them after a search in PBEsol, and corrected for its size", "program": "VASP 6.6.1, with our DFT code for the band gap and the permittivities, and pydefect 0.10.1 for the correction", "known_error": "Only two deep acceptors' levels were checked, which were 0.06 and 0.13 eV deeper than measured; it binds localised holes less deeply than our study in r²SCAN, by up to 2 eV in the widest gaps."}, "notes": ["Only the nearest neighbours are listed, so longer bonds may be left out.", "The remaining notes are on the crystal's structure and ground state.", "The gap in r²SCAN is typically 20 to 30% too narrow, by our tests."], "caution": "Some of these results are doubtful; see the notes after them.", "structure": {"cell": {"a": 11.429, "b": 3.44, "c": 8.452, "beta": 119.49}, "sites": [["Sr", "2a", 0, 0, 0], ["Ca", "4i", 0.1979, 0, 0.7962], ["Ca", "4i", 0.399, 0, 0.5952], ["O", "2c", 0, 0, 0.5], ["O", "4i", 0.2039, 0, 0.3082], ["O", "4i", 0.3951, 0, 0.1074]], "relaxed_in": "r²SCAN", "starting_structure": "a calculated one from the Alexandria database"}, "values": {"host_band_gap_eV": 5.16, "stable_charges": null, "transition_levels": [{"charges": "+2/0", "above_valence_band_eV": null, "below_conduction_band_eV": null}, {"charges": "0/-1", "above_valence_band_eV": null, "below_conduction_band_eV": null}]}, "ground_state": {"method": "r²SCAN", "program": "our DFT code", "energy_above_hull_meV_per_atom": 20, "magnetic_order": "none"}, "notes_on_the_results": {"notes": ["Charges from +3 to −1 were calculated, in a supercell of 80 atoms whose images lie 10.9 Å apart. There, at one mean-value k-point, away from Γ, VASP relaxed 19 defect structures with PBEsol, and then, with r²SCAN, the best at each charge that the defect held. A relaxation stops, often at its first step in the second functional, once it is predicted to gain under 4 meV more in the first or 8 meV in the second, and that gain is counted. One that runs out of steps may have up to 50 meV left. The size correction (after Kumagai and Oba) uses a static permittivity of 15.0 to 16.1 by axis. Of two sites it is on the one that is lowest at a charge of −1, by 0.01 eV in PBEsol. Its other charges were started only there, and on another site its levels may differ.", "VASP then ran HSE06 on four of the defect's structures and on the perfect cell, with the atoms held. Those are the states that were stable in r²SCAN or might become so, and the hybrid hasn't tested any other charge. The valence-band top is the perfect cell's highest level, moved by r²SCAN's step from its k-point to the true top, and the gap of 5.2 eV is HSE06's by our DFT code.", "The study in r²SCAN has these doubts. The closed shell at a charge of +1 came out unstable beside a stable open one, from whose structure it wasn't started. So a lower form or spin of it may have been missed, and its energy and levels aren't settled. By this method a hole also traps itself in the perfect crystal, by 0.26 eV, so no more than the rest of its depth binds it to the defect. The hybrid ran only on its structures, so a level beside a charge of +1 isn't settled here either.", "As the Fermi level rises through the gap, the defect's charge seems to go from +2 to 0, then −1. (+2/0) isn't settled: at a charge of 0, the study in r²SCAN, with self-interaction taken out, traps its hole, and the hybrid binds it less than that study does, and by under 0.6 eV if at all, on a structure from that study. The charge of +2 may not be stable at all, since the state at a charge of 0 may lie lower. (0/−1) isn't settled: at a charge of 0, the study in r²SCAN, with self-interaction taken out, traps its hole, and the hybrid binds it less than that study does, and by under 0.6 eV if at all, on a structure from that study. Whatever that state's energy, the charges +1 and −1 cross 0.31 eV above the valence-band top and 4.85 eV below the conduction-band bottom, so the acceptor level is at least that deep.", "Counting from the valence-band top, the study from r²SCAN's energies, in the same gap, has (+2/0) unsettled at 0.06 eV; (0/−1) at 0.88 eV. That study's energy at a charge of 0 isn't plain r²SCAN's, whose self-interaction tends to spread a carrier. The trapped hole's energy is taken from its orbital, as calculated in the same structure without that carrier. Not all of that study's levels are settled.", "At a charge of −1, it has 5 O at 2.10 to 2.57 Å, where Ca had 6 O at 2.35 to 2.46 Å (of which 1 O is now 2.87 Å away), and lies 0.3 Å off the site. At a charge of +2, with one unpaired electron and 79% of the atoms' spin on two O, it has 4 O at 1.91 to 2.15 Å, where Ca had 6 O at 2.35 to 2.46 Å (of which 2 O are now 2.79 to 3.06 Å away), and lies 0.7 Å off the site, and one O atom has moved 2.1 Å off its site, and two O have formed a bond of 1.44 Å.", "At a charge of +2, HSE06 leaves a force of 1.0 eV/Å, net of any in the perfect cell, on an atom, so that state might gain up to some tenths of an eV by relaxing. With self-interaction taken out, the study in r²SCAN traps a hole 0.88 eV from the valence-band top, at a charge of 0. Methods can differ by half an eV or more on such a carrier, even on one structure.", "These further numbers aren't settled. A state at a charge of 0 isn't counted, since a carrier is bound less than in r²SCAN with its self-interaction taken out. If it is counted, then by HSE06's own states, at +2, +1, 0 and −1, (+2/0) lies 0.34 eV above the valence-band top, and (0/−1) lies 0.42 eV above the valence-band top.", "HSE06 often makes so wide a gap too narrow, by a few tenths of an eV or, in the widest, by over 2 eV, so levels may lie further from one edge or both than is given, and one just inside the true gap may be missed."]}, "run_times": {"this_property": ["Our DFT code, r²SCAN single point (10 atoms, 81 k-points): 8 s on 4 vCPUs (AMD EPYC).", "Our DFT code, HSE06 single point (10 atoms, 36 k-points): 27 s on 16 vCPUs (AMD EPYC).", "Our DFT code, r²SCAN single point with band energies (10 atoms, 144 k-points, bands at 4 k-points): 10 s on 4 vCPUs (AMD EPYC).", "Our DFT code, r²SCAN DFPT Γ-point phonons, permittivity and Born charges with their ground state (10 atoms, 81 k-points, further k-points of its own for the field's response): 19 s on 16 vCPUs (AMD EPYC).", "pydefect, finite-size charge corrections, 31 runs: 2 to 3 s each on 4 vCPUs, summing to 70 s.", "Its runs, timed or not, include those on the perfect crystal, and the semilocal search for the defect's structures."]}}